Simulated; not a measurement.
{"formula": "TiFe3", "space_group": "Fm-3m", "property": "magnetic ground state among collinear orders", "method": {"name": "r²SCAN", "program": "dft", "known_error": "On metals of V to Ni other than oxides and halides in our tests, it told rightly whether a magnet has a net moment or is an antiferromagnet in 82 of 96, made strong magnets' net moments 14% too large on average, and gave moments to 13 of 22 that have no magnetic order. Its competing phases and elements may have used any of our builds. Put on one zero, their energies agreed within 0.13 meV per atom in nine of ten, but about one magnetic run in fifty ended in another state."}, "notes": ["The moments are spins alone, and a site's is that within a sphere whose radius is about 0.4 of its atom's shortest bond.", "A label such as Fe1 counts that element's sites, in the structure's order.", "Moments that are too large can reverse the polarisation's sign, as they do in iron.", "r²SCAN puts the magnetic metals Cr, Fe and Co too low in energy beside many of their compounds, so one that has been made can seem unstable, most of all where that element is among its competing phases.", "In our tests r²SCAN made most magnetic metals' net moments too large, a few by over half. A weak moment can be several times too large, and even a large one may not be real."], "caution": "Some of these results are doubtful; see the notes after them.", "values": {"magnetic_order": "ferrimagnetic", "kind_of_order_is_decided_in_this_method": true, "net_moment_μB_per_formula_unit": 5.42, "magnetisation_T": 1.27, "site_moments_μB": {"Ti": -0.99, "Fe1": 2.7, "Fe2": 2.3}, "spin_polarisation_at_fermi_level_percent": -50, "list_of_orders": [{"order": "the ground state's order (spins opposed in all of the Fe2–Ti pairs at 2.53 Å, none of the Fe1–Fe2 pairs at 2.53 Å and none of the Fe2–Fe2 pairs at 2.92 Å)", "energy_meV_per_magnetic_atom": 0}, {"order": "spins opposed in 1/4 of the Fe1–Fe2 pairs at 2.53 Å and half of the Fe2–Fe2 pairs at 2.92 Å (no moment on Ti)", "energy_meV_per_magnetic_atom": 214}, {"order": "spins opposed in half of the Fe1–Fe2 pairs at 2.53 Å and 1/3 of the Fe2–Fe2 pairs at 2.92 Å (0.1 μB on Ti)", "energy_meV_per_magnetic_atom": 338}]}, "structure": {"cell": {"a": 5.837}, "sites": [["Ti", "4a", 0, 0, 0], ["Fe", "4b", 0.5, 0.5, 0.5], ["Fe", "8c", 0.25, 0.25, 0.25]], "relaxed_in": "r²SCAN", "starting_structure": "a calculated one from the Open Quantum Materials Database"}, "ground_state": {"method": "r²SCAN", "program": "dft", "energy_above_hull_meV_per_atom": 47}, "notes_on_the_results": {"notes": ["By their coarse meshes of k-points, the list's energies can be several meV off.", "The polarisation is averaged over about 0.1 eV, and is negative since it favours the minority spin.", "This is the lowest state found from 17 collinear starts. The list's distances and energies, per Fe, are from rougher runs with fewer k-points, on the structure relaxed from parallel spins. Some spins of a parallel start turned over by themselves, so there is no relaxed parallel state to compare with. The list leaves out further states, from +346 up."]}}